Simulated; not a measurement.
{"formula": "La6MnGe2S14", "space_group": "P3", "property": "piezoelectric response", "method": {"name": "r²SCAN, from the Berry phases and stresses of strained cells, the Born charges and the vibrations at Γ, at 0 K, with those charges from Berry phases, and with the electronic permittivity in PBEsol+U (U = 3.9 eV on Mn), in its magnetic order and averaged over that order's domains", "program": "dft", "known_error": "In our tests of r²SCAN on three crystals like wurtzite, d₃₃ was 2 to 20% from the measured one, and a soft crystal's coefficients, or those whose electrons' and atoms' parts largely cancel, can be much further off; none of those tests was on a magnet."}, "notes": ["The coefficients are the independent ones of one structural domain, in Voigt's notation, with x along a and y in the plane of a and b. e is for a held strain, and d for a free crystal. Both change sign in the inverted crystal.", "The remaining notes are on the crystal's structure and ground state.", "r²SCAN can choose the wrong magnetic order, or give one to a crystal that really has none."], "caution": "The crystal's structure or ground state is in some doubt; see the notes after the results.", "structure": {"cell": {"a": 10.392, "c": 5.843}, "sites": [["La", "3d", 0.1245, 0.3567, 0], ["La", "3d", 0.3563, 0.2307, 0.5061], ["Mn", "1a", 0, 0, 0.2395], ["Ge", "1b", "1/3", "2/3", 0.5827], ["Ge", "1c", "2/3", "1/3", 0.0909], ["S", "1b", "1/3", "2/3", 0.2103], ["S", "1c", "2/3", "1/3", 0.7178], ["S", "3d", 0.0864, 0.2436, 0.4753], ["S", "3d", 0.1089, 0.5883, 0.732], ["S", "3d", 0.2435, 0.1595, 0], ["S", "3d", 0.5216, 0.1084, 0.2381]], "relaxed_in": "r²SCAN", "starting_structure": "a guess, made by putting other elements into another crystal's structure, and relaxing or resizing it with learned potentials"}, "values": {"largest_longitudinal_e_C_per_m2": 0.6, "largest_longitudinal_d_pC_per_N": 13.3, "largest_shear_d_pC_per_N": 17.2, "size_of_hydrostatic_d_pC_per_N": 1.4, "largest_longitudinal_g_mV_m_per_N": 69.2, "largest_thickness_coupling_k2_percent": 2.0, "largest_shear_thickness_coupling_k2_percent": 4.2, "largest_clamped_film_e31f_C_per_m2": 0.73, "largest_harvesting_figure_GPa": 3.0, "e_C_per_m2": {"e11": 0.02, "e14": -0.02, "e15": -0.2, "e22": -0.01, "e31": -0.44, "e33": 0.6}, "d_pC_per_N": {"d11": 0.2, "d14": -0.7, "d15": -5.4, "d22": -0.3, "d31": -7.3, "d33": 13.3}, "elastic_constants_GPa": {"C11": 106, "C12": 39.7, "C13": 47.2, "C33": 97.1, "C44": 37.6, "C14": 2.1, "C15": -1.5}}, "ground_state": {"method": "r²SCAN", "program": "dft", "energy_above_hull_meV_per_atom": 0, "magnetic_order": "antiferromagnetic"}, "notes_on_the_results": {"notes": ["Perturbation theory here doesn't take r²SCAN with spin, so the electronic permittivity, on which k² and g rest in part, is PBEsol+U's. HSE06 gave no electronic permittivity. The electrons settled in another magnetic state. So PBEsol stood in for HSE06, with a U of 3.9 eV on Mn. In our tests PBEsol+U's value was 8 to 34% above HSE06's in seven magnets, and 81% in one with a narrow gap, so it doesn't compare well with another crystal's in HSE06.", "The longitudinal e is largest in size along c, at +0.60 C/m². Of that, +0.16 comes from the electrons with the atoms held, and +0.44 from the atoms' shifts, to which the vibration at 149 cm⁻¹ (54% S, 23% La and 21% Mn, by kinetic energy) gives +0.31.", "A plate's most nearly longitudinal thickness vibration has a coupling k² of up to 2.0%, with the plate's normal along c. Along it, the static permittivity with the cell held is 20.1, and the stiffness against stretching is 97 GPa. A shear thickness vibration's k² is up to 4.2%, with the normal along (x, y, z) = (0.00, 0.55, 0.83). Its motion is along (x, y, z) = (−0.09, 0.80, −0.59), with an e of 0.45 C/m² in size and a stiffness at zero field of 27.7 GPa. The static permittivity along that normal is 18.9.", "In a film that its substrate holds in the plane, the transverse coefficient e₃₁,f, which is the charge on its faces for a stretch in the plane, is up to 0.73 C/m² in size, with the film's normal along (x, y, z) = (−0.03, 0.00, 1.00). With that normal, e₃₁,f is −0.73 C/m² for any stretch in the plane. Of the −0.73, −0.14 comes from the electrons with the atoms held, and −0.59 from the atoms' shifts. The harvesting figure e₃₁,f²/ε is up to 3.0 GPa, with the normal along (x, y, z) = (0.00, −0.06, 1.00), where the film's relative permittivity is 20.5.", "In size, the largest longitudinal d is 13.3 pC/N, along c. The largest voltage coefficient g of a plate with electrodes on its faces, which is d over the free crystal's permittivity, both along its normal, is 69.2 mV m/N, along c. The largest shear coefficient of any cut is 17.2 pC/N in size, with the field along (x, y, z) = (0.00, 0.55, 0.84), and the shear in a plane that contains the field. The hydrostatic coefficient, which is the polarisation that an equal pressure on all sides gives, is 1.4 pC/N in size. For a field along the polar axis, in whichever sense gives the larger result, the least of the three principal strain coefficients is −7.3 pC/N.", "For comparison, the crystal was relaxed again and calculated wholly in PBEsol, with a U of 3.9 eV on Mn. Its volume there is 4.0% smaller. Its gap on the k-mesh is then 1.75 eV. That gives a largest longitudinal e of 0.42 C/m² and d of 9.6 pC/N. That relaxation, and any run in PBEsol with phonons or Berry phases, count in this record's times, but not in its values.", "The remaining notes are on the crystal's structure and ground state.", "Without a U, the gap in r²SCAN of a compound with moments on an open d shell can be several times too narrow."]}, "run_times": {"this_property": ["r²SCAN finite-difference Γ-point phonons with their ground state (46 atoms, 3×3×3 k-mesh, spin-polarised): 4.3 h on 16 vCPUs (AMD EPYC).", "r²SCAN single point with Berry-phase polarisation, 152 runs (46 atoms, spin-polarised): from 57 s (3×3×3 k-mesh) to 3.0 min (36 k-points) on 16 vCPUs, summing to 3.8 h.", "HSE06 single point (46 atoms, 8 k-points, spin-polarised): 3.4 min on 16 vCPUs (AMD EPYC).", "HSE06 DFPT permittivity and Born charges with their ground state (46 atoms, 8 k-points, spin-polarised): 9.3 h on 32 vCPUs (AMD EPYC).", "PBEsol+U single point, 3 runs (46 atoms, spin-polarised): from 32 s (12 k-points) to 1.8 min (48 k-points) on 16 vCPUs (AMD EPYC), summing to 3.5 min.", "PBEsol+U single point with band energies, 6 runs (46 atoms, 48 k-points, spin-polarised): from 2.2 min (bands at 15 k-points) to 4.8 min (bands at 69 k-points) on 16 vCPUs (AMD EPYC), summing to 20 min.", "PBEsol+U DFPT permittivity and Born charges with their ground state (46 atoms, 3×3×3 k-mesh, further k-points of its own for the field's response, spin-polarised): 10 min on 16 vCPUs (AMD EPYC).", "PBEsol+U relaxation (46 atoms, 12 k-points, spin-polarised, 6 steps): 53 s on 16 vCPUs (AMD EPYC).", "PBEsol+U DFPT Γ-point phonons, permittivity and Born charges with their ground state (46 atoms, 3×3×3 k-mesh, further k-points of its own for the field's response, spin-polarised): 58 min on 16 vCPUs (AMD EPYC).", "PBEsol+U single point with Berry-phase polarisation, 13 runs (46 atoms, 36 k-points, spin-polarised): 48 s to 1.7 min each on 16 vCPUs, summing to 13 min.", "Together these used 457 vCPU-hours."]}}